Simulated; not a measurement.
{"series": "added Cl (2 for each (1×1) cell), on bare fcc (110) faces of the class: metal", "what_changes": "the material, and with it the slab's cell and thickness", "about": "These values are gathered from the members' own records, and the series may have further members that aren't given here. A pair of members is compared in the methods that have both. The methods disagree on it if two put it in opposite orders, each by more than any stated margin, and it's otherwise too close to tell if one is within that margin. Signs are counted likewise. A percentage is null where the mean size is within the margin. Agreement between methods doesn't show that they're right.", "quantities": [{"quantity": "the mean energy of 1/2 Cl₂(g) → Cl(surface), in eV", "methods_and_checks": ["r²SCAN+rVV10, on the lowest structures that a search on learned potentials and DFT's relaxations found. A mean or a change counts from the starting surface. RPBE and rev-vdW-DF2 are single points on the r²SCAN+rVV10 structures and lattice, and of those only rev-vdW-DF2 has dispersion. The cell keeps the untreated lattice, so a modified layer can be strained. Energies have no zero-point, thermal or spin–orbit terms, and none is a barrier. Against measurements, r²SCAN+rVV10 overbound atoms on metals by a mean 12% of their bonds (28% for halogens), where RPBE erred by 5%, and its shifts of levels were off by 38%. Both missed our marks."], "members": [{"member": "bare Al(110), at 17.8 per nm²", "note": "Back bonds broken in the cell: 26. Added atoms that lie beneath a neighbour: 7. Atoms other than H, N, O, S and halogens that lie over 1.2 Å from the starting places that they best match: 4 Al (up to 6.5 Å; 4 lifted by over 1.5 Å, and at most 6.1).", "r²SCAN+rVV10": -2.38, "RPBE": -1.95, "rev-vdW-DF2": -2.23}, {"member": "bare Pd(110), at 18.7 per nm²", "note": "Back bonds broken in the cell: 44. Added atoms that lie beneath a neighbour: 8. Atoms other than H, N, O, S and halogens that lie over 1.2 Å from the starting places that they best match: 8 Pd (up to 4.7 Å; 6 lifted by over 1.5 Å, and at most 4.0). With so many moved, another matching of the atoms could give far fewer broken and new bonds. New bonds among the surface's own atoms: 2 Pd–Pd. Its own record lists a doubt.", "r²SCAN+rVV10": -1.35, "RPBE": -0.76, "rev-vdW-DF2": -1.17}, {"member": "bare Pt(110), at 18.4 per nm²", "note": "Back bonds broken in the cell: 32. Added atoms that lie beneath a neighbour: 2. Atoms other than H, N, O, S and halogens that lie over 1.2 Å from the starting places that they best match: 6 Pt (up to 4.8 Å; 4 lifted by over 1.5 Å, and at most 4.5). Its own record lists a doubt.", "r²SCAN+rVV10": -1.27, "RPBE": -0.75, "rev-vdW-DF2": -1.09}], "agreement": {"margin": 0.03, "all methods": {"on_each_member's_sign": {"agree": 3, "disagree": 0}, "on_each_pair's_order": {"agree": 2, "disagree": 0, "too_close_to_tell": 1}}, "RPBE against r²SCAN+rVV10": {"on_each_member's_sign": {"agree": 3, "disagree": 0}, "on_each_pair's_order": {"agree": 2, "disagree": 0, "too_close_to_tell": 1}, "mean_difference": 0.513, "mean_absolute_difference_as_percent_of_the_mean_size": 30.8, "mean_absolute_difference_in_changes_between_members_as_percent_of_their_mean_size": 14.4}, "rev-vdW-DF2 against r²SCAN+rVV10": {"on_each_member's_sign": {"agree": 3, "disagree": 0}, "on_each_pair's_order": {"agree": 3, "disagree": 0}, "mean_difference": 0.17, "mean_absolute_difference_as_percent_of_the_mean_size": 10.2, "mean_absolute_difference_in_changes_between_members_as_percent_of_their_mean_size": 2.7}}}, {"quantity": "the change of the work function, in eV", "methods_and_checks": ["r²SCAN+rVV10, on the lowest structures that a search on learned potentials and DFT's relaxations found. A mean or a change counts from the starting surface. RPBE and rev-vdW-DF2 are single points on the r²SCAN+rVV10 structures and lattice, and of those only rev-vdW-DF2 has dispersion. The cell keeps the untreated lattice, so a modified layer can be strained. Energies have no zero-point, thermal or spin–orbit terms, and none is a barrier. Against measurements, r²SCAN+rVV10 overbound atoms on metals by a mean 12% of their bonds (28% for halogens), where RPBE erred by 5%, and its shifts of levels were off by 38%. Both missed our marks. A rebuilt layer's shift of levels depends on the structure that its search ended in, which all the methods share. In 76 such layers a second search moved it by a mean 22% (0.24 eV) in r²SCAN+rVV10, and by up to 2 eV, with a change of sign. It moved 78 plain overlayers' shifts by a mean 4%, and seven of those by 0.05 to 0.5 eV."], "members": [{"member": "bare Al(110), at 17.8 per nm²", "r²SCAN+rVV10": 1.47, "RPBE": 1.47, "rev-vdW-DF2": 1.46}, {"member": "bare Pd(110), at 18.7 per nm²", "note": "Its own record lists a doubt.", "r²SCAN+rVV10": 1.18, "RPBE": 1.11, "rev-vdW-DF2": 0.93}, {"member": "bare Pt(110), at 18.4 per nm²", "note": "Its own record lists a doubt.", "r²SCAN+rVV10": -0.15, "RPBE": -0.18, "rev-vdW-DF2": -0.29}], "agreement": {"margin": 0.03, "all methods": {"on_each_member's_sign": {"agree": 3, "disagree": 0}, "on_each_pair's_order": {"agree": 3, "disagree": 0}}, "RPBE against r²SCAN+rVV10": {"on_each_member's_sign": {"agree": 3, "disagree": 0}, "on_each_pair's_order": {"agree": 3, "disagree": 0}, "mean_difference": -0.0333, "mean_absolute_difference_as_percent_of_the_mean_size": 3.6, "mean_absolute_difference_in_changes_between_members_as_percent_of_their_mean_size": 4.3}, "rev-vdW-DF2 against r²SCAN+rVV10": {"on_each_member's_sign": {"agree": 3, "disagree": 0}, "on_each_pair's_order": {"agree": 3, "disagree": 0}, "mean_difference": -0.133, "mean_absolute_difference_as_percent_of_the_mean_size": 14.3, "mean_absolute_difference_in_changes_between_members_as_percent_of_their_mean_size": 14.8}}}]}